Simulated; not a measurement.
{"formula": "W6Mo3Cr", "space_group": "P2_1/m", "property": "plasma frequency and Fermi velocity", "method": {"name": "r²SCAN", "program": "The DFT code and BoltzTraP2 26.3.1", "known_error": "In our tests on 28 metals, its plasma frequencies missed the measured ones by 13% in the median and were mostly too high, most of all in the magnets Fe and FeSn, at 1.7 and 2.6 times the measured."}, "notes": ["The sums over the Fermi surface are at 300 K, without spin–orbit coupling. The plasma frequency is Drude's, unscreened. All electrons are taken to have one mean free path λ, which isn't calculated. Correlations that make electrons heavier are left out.", "The remaining notes are on the crystal's structure and ground state.", "r²SCAN puts the magnetic metals Cr, Fe and Co too low in energy beside many of their compounds, so one that has been made can seem unstable, most of all where that element is among its competing phases."], "caution": "Some of these results are doubtful; see the notes after them.", "structure": {"cell": {"a": 7.681, "b": 4.434, "c": 9.406, "beta": 105.8}, "sites": [["W", "2e", 0.049, 0.25, 0.3993], ["W", "2e", 0.2573, 0.25, 0.9999], ["W", "2e", 0.3508, 0.25, 0.2969], ["W", "2e", 0.4503, 0.25, 0.6033], ["W", "2e", 0.6453, 0.25, 0.1936], ["W", "2e", 0.8485, 0.25, 0.8026], ["Mo", "2e", 0.1528, 0.25, 0.702], ["Mo", "2e", 0.7494, 0.25, 0.5002], ["Mo", "2e", 0.9479, 0.25, 0.0987], ["Cr", "2e", 0.5491, 0.25, 0.9025]], "relaxed_in": "r²SCAN", "starting_structure": "a calculated one from the Alexandria database"}, "values": {"plasma_frequency_eV": 5.84, "rms_fermi_velocity_1e5_m_per_s": 6.31, "resistivity_times_mean_free_path_1e-16_ohm_m2": 9.68, "lowest_plasma_frequency_eV": 5.68, "highest_plasma_frequency_eV": 6.06, "resistivity_times_mean_free_path_along_best_axis_1e-16_ohm_m2": 8.92, "resistivity_times_mean_free_path_along_worst_axis_1e-16_ohm_m2": 10.3}, "ground_state": {"method": "r²SCAN", "program": "dft", "energy_above_hull_meV_per_atom": 54, "magnetic_order": "none"}, "notes_on_the_results": {"notes": ["The plasma frequency is 6.06 eV at 2° from c, 5.76 at 2° from the normal to the bc plane and 5.68 along b, with a root mean square of 5.84. On their own k-mesh, these sums have 0.51 states per eV and atom at the Fermi level.", "The resistivity times λ is 8.92 × 10⁻¹⁶ Ω m² normal to the ab plane, 9.93 along b and 10.3 along a, with a harmonic mean of 9.68.", "A check of the slopes at some points suggests that the interpolation makes the plasma frequency about 6% too low."]}, "run_times": {"this_property": ["r²SCAN single point with band energies, 31 runs (20 atoms, 144 k-points): from 31 s (bands at 74 k-points) to 3.5 min (bands at 701 k-points) on 16 vCPUs (Intel Xeon), summing to 58 min.", "BoltzTraP2, band interpolation and Boltzmann transport, 4 runs (20 atoms, 12 bands): from 9 s (480 irreducible k-points) to 14 s (1,344 irreducible k-points) on 4 vCPUs (Intel Xeon), summing to 43 s.", "BoltzTraP2, band interpolation and Boltzmann transport, 2 runs (20 atoms, 12 bands): 37 s (3,799 irreducible k-points) and 5.8 min (10,521 irreducible k-points) on 32 vCPUs (AMD EPYC).", "Together these used 19 vCPU-hours."]}}